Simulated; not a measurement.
{"formula": "InP", "crystal": "InP", "space_group": "F-43m", "property": "how much a point defect lowers the lattice thermal conductivity", "of": {"defect": "Cl on P's site", "site": "4c (0.25, 0.25, 0.25)", "charge": 2, "unpaired_electrons": 0, "guest's_distance_from_that_site_in_r²SCAN_Å": 0.01, "masses_amu": {"Cl": 35.4, "P": 31.0}, "1e20_per_cm3_as_percent_of_the_atoms": 0.26}, "series": ["Defects on P's site in InP, at a charge of +2, as scatterers of heat", "Cl on P's site in InP, at each charge, as a scatterer of heat", "Cl on P's site in different crystals, at a charge of +2, as a scatterer of heat"], "method": {"programs": "VASP 6.6.1 for the forces, phono3py 4.13 for three-phonon scattering and the Boltzmann equation, FourPhonon 1.3 for four-phonon scattering, and our own scripts for the sum over the three lowest branches, isotope scattering (by Tamura's formula), relaxations, force constants and T-matrix", "steps": ["The defect's spin and starting structure were taken from a separate search of ours in VASP, among several structures. By that search's energies in r²SCAN+rVV10, set against HSE06's band edges, this is its stable charge for Fermi levels from 0 to 1.24 eV above the valence-band top, in a gap of 1.42 eV.", "It was relaxed in r²SCAN in supercells of 64 and 216 sites, and from r²SCAN's structure in HSE06 and in PBEsol in 64, each at that method's own lattice constants, in a uniform background charge. Since one k-point can distort a defect in the small supercell, r²SCAN relaxed it there with 4 symmetric ones, and the force that one alone then leaves was taken out of the other two methods' relaxations. Its distances and stretching constants are given for the large supercell in r²SCAN, and for the small one in the other two.", "In each of those, force constants were calculated for the guest and its first neighbours, and for any far-moved or spin-bearing atoms and their neighbours, by moves of ±0.02 Å, with symmetry used for equivalent atoms. In r²SCAN's small supercell that was done for the nearest 17 atoms, out to about the second neighbours, and every method takes the outer ones' part from there. HSE06 and PBEsol take the change from the small supercell to the large one from r²SCAN. Further out, to about 12 Å, the change in the force constants comes from the defect's strain and the pure crystal's third-order constants.", "Each phonon's rate of scattering is the T-matrix's, which holds to all orders for one defect in an endless crystal (after Mingo and others, 2010). It's averaged over the defect's orientations, multiplied by the concentration, and added to the phonon's other rates. A rate that is given for a frequency is a weighted mean over the phonons within about 12% of it, each scaled to it as the fourth power (or within about 20% and as the square, for the pure crystal's). So near a sharp resonance it can be far from the rate at that very frequency. Mass and bonds interfere, so their separate parts don't add up to the whole. A resonance here is a frequency at which one scattering channel's phase shift rises through an odd multiple of π/2, where that channel scatters as strongly as it can. It may be sharp or very broad, and is counted only if the shift goes on by at least 0.1π before it falls back. The shifts are found with the crystal's spectrum smoothed over about 0.2% of its highest frequency, so a resonance that needs a sharper feature of that spectrum, such as a flat band's edge, isn't counted. In 200 tests on coarser grids of frequencies and wavevectors, 96% gave the same result within 3%. In the others the lowest resonance moved by up to 60%, or was found on only one grid.", "The pure crystal was relaxed in each method, at 0 K and with no thermal expansion. HSE06's was relaxed in r²SCAN with the hybrid's change in the forces and stress added, as found in a supercell of 64 atoms.", "Its harmonic force constants come from moving each atom by ±0.02 Å, in r²SCAN in a supercell of 216 atoms. HSE06's and PBEsol's are those, plus the method's own difference from r²SCAN in 64 atoms. Each supercell has one k-point, away from Γ, and a cutoff of 420 eV. The host's In has its d shell in the PAW core. The dipoles' long-range part has VASP's Born charges in PBEsol, and the electronic permittivity in r²SCAN from our DFT code. It's multiplied by 1.01 in HSE06 and 0.87 in PBEsol, as fitted to their distant force constants.", "Its third- and fourth-order constants were fitted to the forces in small, randomly shaken supercells, in r²SCAN and in PBEsol. HSE06 has no fit of its own. It takes r²SCAN's, with the third order multiplied by 1.04, the ratio of the two methods' cubic forces in one shaken supercell.", "The conductivity is the lattice's alone, with three-phonon, four-phonon and natural isotope scattering, and is a mean over directions unless one is named. Relaxation times were summed over a mesh of 29,791 wavevectors, except in the three lowest branches, which our own script summed over 6,000 distinct ones that crowd towards Γ. There the three- and four-phonon rates are interpolated, with the three-phonon ones near Γ calculated on meshes two and four times as fine. For longer waves than were calculated, both are taken to fall as the square of the frequency. What the full solution of the Boltzmann equation adds to the relaxation times' result was taken from a mesh of 9,261 wavevectors, and the tunnelling between branches was added."], "known_error": "This method missed our pass mark against measurements at 300 K. For 11 impurities that give few free carriers, r²SCAN's added thermal resistivity is typically off by a factor of 1.6, either way, where the mark was 1.5. The worst three are off by 2.5 to 3, and the conductivity itself typically by 22%. Of 21 pairs of their samples that differ clearly, 15 are in the right order. A twelfth impurity gave no result. It's much worse for dopants that give free carriers. For five in Si, 3C-SiC and GaN, the measured added resistivity is typically four times r²SCAN's, and can be far more, probably because the carriers' own scattering is left out. So these values aren't those of a crystal with that many free carriers. The change in the force constants is cut off beyond the nearest atoms, in every method alike. Against r²SCAN's own forces for a frozen sound wave, on ten dopants, that put the bonds' part of the scattering off by about 10% in the middle of the acoustic band, and by a typical factor of 1.5 (2.7 at worst) at the lowest frequencies tested, either way. Against published calculations of 12 defects, r²SCAN's added resistivity is within 40% for nine. For three shallow dopants it's about two to four times smaller than theirs, which we haven't explained."}, "results": {"r²SCAN": {"mean_conductivity_at_300_K_without_free_carriers_W_per_m_K": {"pure": 63.4, "1e17 per cm³": 62.9, "1e18 per cm³": 58.6, "1e19 per cm³": 41.7, "1e20 per cm³": 20.7, "1e21 per cm³": 8.85}, "defects_per_cm3_that_lower_it_by": {"a tenth": 1.4e+18, "half": 2.7e+19}, "with_1e20_defects_per_cm3": {"fall_at_300_K_percent": 67, "added_thermal_resistivity_at_300_K_m_K_per_kW": 32, "conductivity_at_300_K_with_part_of_the_scattering_W_per_m_K": {"the change of mass alone": 63.2, "the change of the bonds alone": 20.7}, "other_conductivities_W_per_m_K": {"at 200 K": {"pure": 114, "with_defects": 29.0}, "at 400 K": {"pure": 41.8, "with_defects": 16.4}, "at 600 K": {"pure": 23.1, "with_defects": 11.6}, "with boundaries that limit free paths to 20 nm, at 300 K": {"pure": 5.05, "with_defects": 3.59}, "with boundaries that limit free paths to 100 nm, at 300 K": {"pure": 14.2, "with_defects": 6.93}, "with boundaries that limit free paths to 1000 nm, at 300 K": {"pure": 36.9, "with_defects": 11.9}}, "below_which_half_of_the_heat_is_carried_by_relaxation_times_at_300_K": {"frequency_THz": {"pure": 1.5}, "free_path_nm": {"pure": 620}}, "mean_scattering_rates_of_phonons_at_300_K_per_ns": {"0.5 THz": {"by_the_defects": 0.096, "by_their_mass_alone": 7.7e-05, "by_their_bonds_alone": 0.096, "in_the_pure_crystal": 1.2}, "1 THz": {"by_the_defects": 2.9, "by_their_mass_alone": 0.0016, "by_their_bonds_alone": 2.9, "in_the_pure_crystal": 5.0}, "1.5 THz": {"by_the_defects": 49, "by_their_mass_alone": 0.015, "by_their_bonds_alone": 49, "in_the_pure_crystal": 5.9}, "2 THz": {"by_the_defects": 49, "by_their_mass_alone": 0.069, "by_their_bonds_alone": 49, "in_the_pure_crystal": 20}}}, "lowest_resonance": {"frequency_THz": 3.2}, "the_guest's_neighbours": [{"to": "2 In", "distance_Å": 2.89, "stretching_constant_eV_per_Å2": 0.0}, {"to": "2 In", "distance_Å": 2.89, "stretching_constant_eV_per_Å2": 0.0}], "P's_neighbours_in_the_pure_crystal": [{"to": "4 In", "distance_Å": 2.58, "stretching_constant_eV_per_Å2": 5.6}], "principal_stiffnesses_against_moving_that_atom_alone_eV_per_Å2": {"Cl": [1.9, 1.9, 1.9], "P in the pure crystal": [10.5, 10.5, 10.5]}}, "HSE06": {"mean_conductivity_at_300_K_without_free_carriers_W_per_m_K": {"pure": 70.2, "1e17 per cm³": 69.1, "1e18 per cm³": 62.4, "1e19 per cm³": 41.9, "1e20 per cm³": 20.7, "1e21 per cm³": 8.71}, "defects_per_cm3_that_lower_it_by": {"a tenth": 8.8e+17, "half": 1.9e+19}, "with_1e20_defects_per_cm3": {"fall_at_300_K_percent": 71, "added_thermal_resistivity_at_300_K_m_K_per_kW": 34, "conductivity_at_300_K_with_part_of_the_scattering_W_per_m_K": {"the change of mass alone": 69.9, "the change of the bonds alone": 20.6}, "other_conductivities_W_per_m_K": {"at 200 K": {"pure": 124, "with_defects": 28.8}, "at 400 K": {"pure": 46.4, "with_defects": 16.4}, "at 600 K": {"pure": 26.5, "with_defects": 11.8}, "with boundaries that limit free paths to 20 nm, at 300 K": {"pure": 5.17, "with_defects": 3.59}, "with boundaries that limit free paths to 100 nm, at 300 K": {"pure": 14.8, "with_defects": 6.8}, "with boundaries that limit free paths to 1000 nm, at 300 K": {"pure": 39.8, "with_defects": 11.5}}, "below_which_half_of_the_heat_is_carried_by_relaxation_times_at_300_K": {"frequency_THz": {"pure": 1.6}, "free_path_nm": {"pure": 690}}, "mean_scattering_rates_of_phonons_at_300_K_per_ns": {"0.5 THz": {"by_the_defects": 0.11, "by_their_mass_alone": 6.9e-05, "by_their_bonds_alone": 0.11, "in_the_pure_crystal": 1.1}, "1 THz": {"by_the_defects": 3.5, "by_their_mass_alone": 0.0014, "by_their_bonds_alone": 3.5, "in_the_pure_crystal": 4.9}, "1.5 THz": {"by_the_defects": 77, "by_their_mass_alone": 0.011, "by_their_bonds_alone": 77, "in_the_pure_crystal": 4.6}, "2 THz": {"by_the_defects": 49, "by_their_mass_alone": 0.061, "by_their_bonds_alone": 49, "in_the_pure_crystal": 17}}}, "lowest_resonance": {"frequency_THz": 1.7}, "the_guest's_neighbours": [{"to": "4 In", "distance_Å": 2.87, "stretching_constant_eV_per_Å2": -0.1}], "P's_neighbours_in_the_pure_crystal": [{"to": "4 In", "distance_Å": 2.56, "stretching_constant_eV_per_Å2": 5.8}], "principal_stiffnesses_against_moving_that_atom_alone_eV_per_Å2": {"Cl": [1.8, 1.8, 1.8], "P in the pure crystal": [10.9, 10.9, 10.9]}}, "PBEsol": {"mean_conductivity_at_300_K_without_free_carriers_W_per_m_K": {"pure": 52.4, "1e17 per cm³": 52.1, "1e18 per cm³": 49.4, "1e19 per cm³": 37.1, "1e20 per cm³": 19.5, "1e21 per cm³": 8.6}, "defects_per_cm3_that_lower_it_by": {"a tenth": 1.9e+18, "half": 3.9e+19}, "with_1e20_defects_per_cm3": {"fall_at_300_K_percent": 63, "added_thermal_resistivity_at_300_K_m_K_per_kW": 32, "conductivity_at_300_K_with_part_of_the_scattering_W_per_m_K": {"the change of mass alone": 52.2, "the change of the bonds alone": 19.5}, "other_conductivities_W_per_m_K": {"at 200 K": {"pure": 97.6, "with_defects": 27.7}, "at 400 K": {"pure": 34.2, "with_defects": 15.3}, "at 600 K": {"pure": 18.5, "with_defects": 10.5}, "with boundaries that limit free paths to 20 nm, at 300 K": {"pure": 4.65, "with_defects": 3.42}, "with boundaries that limit free paths to 100 nm, at 300 K": {"pure": 12.4, "with_defects": 6.57}, "with boundaries that limit free paths to 1000 nm, at 300 K": {"pure": 30.6, "with_defects": 11.3}}, "below_which_half_of_the_heat_is_carried_by_relaxation_times_at_300_K": {"frequency_THz": {"pure": 1.4}, "free_path_nm": {"pure": 630}}, "mean_scattering_rates_of_phonons_at_300_K_per_ns": {"0.5 THz": {"by_the_defects": 0.11, "by_their_mass_alone": 9e-05, "by_their_bonds_alone": 0.11, "in_the_pure_crystal": 1.5}, "1 THz": {"by_the_defects": 3.6, "by_their_mass_alone": 0.002, "by_their_bonds_alone": 3.6, "in_the_pure_crystal": 4.5}, "1.5 THz": {"by_the_defects": 47, "by_their_mass_alone": 0.023, "by_their_bonds_alone": 47, "in_the_pure_crystal": 9.6}, "2 THz": {"by_the_defects": 49, "by_their_mass_alone": 0.07, "by_their_bonds_alone": 49, "in_the_pure_crystal": 27}}}, "lowest_resonance": "none up to 2.9 THz, below which over 90% of the pure crystal's heat is carried", "the_guest's_neighbours": [{"to": "4 In", "distance_Å": 2.86, "stretching_constant_eV_per_Å2": 0.2}], "P's_neighbours_in_the_pure_crystal": [{"to": "4 In", "distance_Å": 2.57, "stretching_constant_eV_per_Å2": 5.6}], "principal_stiffnesses_against_moving_that_atom_alone_eV_per_Å2": {"Cl": [1.9, 1.9, 1.9], "P in the pure crystal": [10.2, 10.2, 10.2]}}}, "agreement": "At 300 K, 1e20 of these defects per cm³ lower the mean conductivity by 67% in r²SCAN, 71% in HSE06 and 63% in PBEsol. So the methods agree closely on the added resistivity, whose largest value is 1.06 times the smallest. Beside that of the P that it replaces, the guest's mean stiffness is 82% lower in r²SCAN, 83% lower in HSE06 and 82% lower in PBEsol. In every method the change of the bonds alone scatters more than that of mass. The lowest resonance is at 3.2 THz in r²SCAN and 1.7 THz in HSE06, but PBEsol has none in the range that was searched.", "structure": {"host": {"cell_in_Å": {"r²SCAN": {"a": 5.947}, "HSE06": {"a": 5.922}, "PBEsol": {"a": 5.932}}, "sites_in_r²SCAN": [["In", "4a", 0.0, 0.0, 0.0], ["P", "4c", 0.25, 0.25, 0.25]], "starting_structure": "a measured one from the Crystallography Open Database"}, "the_guest's_place_in_r²SCAN_as_fractions_of_the_cell": [0.251, 0.251, 0.249], "nearby_atoms_in_r²SCAN_in_Å_from_the_guest_with_x_along_a_and_y_in_the_plane_of_a_and_b": [["Cl", 0.0, 0.0, 0.0], ["In", 1.66, 1.66, -1.66], ["In", -1.67, -1.67, -1.66], ["In", 1.66, -1.67, 1.67], ["In", -1.67, 1.66, 1.67], ["P", 2.99, 2.99, 0.04], ["P", -0.04, 2.99, -2.99], ["P", 2.99, -0.04, -2.99], ["P", -2.99, -2.99, 0.04], ["P", -2.99, 0.03, -2.98], ["P", 2.99, 0.03, 2.99], ["P", 2.99, -2.99, -0.03], ["P", 0.03, -2.99, -2.98], ["P", -2.99, 2.99, -0.03], ["P", 0.03, 2.99, 2.99], ["P", -0.04, -2.99, 3.0], ["P", -2.99, -0.04, 3.0]]}, "notes": {"on all the methods": ["These values are for this defect alone, spread at random, with no clusters or precipitates. The higher concentrations may be far more than the crystal can dissolve.", "A charged defect comes with free carriers or with other defects that balance its charge, and their own scattering is left out, as is any heat that carriers conduct. For a shallow dopant, the free carriers can scatter more than the dopant does.", "The charge's pull on the ions is included only within the supercell. In 16 tests in r²SCAN, carrying it on to 11 Å by Coulomb's law typically raised the added resistivity by about 10% (from −4 to +21%), so it's probably a little low here, unless other charges screen that pull. The rates at the lowest frequencies typically rose by half, and at most nearly threefold, while some others fell. In 56 more tests it moved the lowest resonance by over 10% in about a tenth, and at most by a factor of two.", "Spin–orbit coupling is left out.", "In r²SCAN, the added resistivity at 1e20 per cm³ changes by 2.1% without the finest mesh of wavevectors, by relaxation times, and by 1.5% if the second neighbours' own force constants come from the strain alone.", "The pure crystal's own force constants and scattering rates were calculated once beforehand, in 161 core-hours, which the runs below leave out.", "VASP prints its BRMIX warning once in a charged cell's first, rough run, since that starts from neutral atoms' density. That one is harmless."]}, "run_times": ["r²SCAN relaxation in VASP, 2 runs (64 to 216 atoms): 541 to 969 s each on 32 vCPUs (AMD EPYC).", "r²SCAN relaxation in VASP (64 atoms): 70 s on 16 vCPUs (AMD EPYC).", "r²SCAN force constants in VASP (64 atoms): 1,037 s on 16 vCPUs (AMD EPYC).", "the change in the force constants, and the supercell's stability, 4 runs: 2 s each on 4 vCPUs (AMD EPYC, Intel Xeon).", "r²SCAN force constants in VASP, 2 runs (216 atoms): 1,179 to 1,705 s each on 32 vCPUs (AMD EPYC, Intel Xeon).", "the T-matrix, and the Boltzmann equation in phono3py, 3 runs: 254 to 302 s each on 16 vCPUs (Intel Xeon).", "the scattering's phase shifts, for any resonances, 3 runs: 75 to 100 s each on 16 vCPUs (AMD EPYC).", "HSE06 relaxation in VASP (64 atoms): 361 s on 16 vCPUs (AMD EPYC).", "HSE06 force constants in VASP (64 atoms): 1,955 s on 16 vCPUs (AMD EPYC).", "PBEsol relaxation in VASP (64 atoms): 82 s on 16 vCPUs (AMD EPYC).", "PBEsol force constants in VASP (64 atoms): 144 s on 16 vCPUs (Intel Xeon)."]}